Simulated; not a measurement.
{"step": "SiCl3OC(CH3)(CHC(CH3)(O))* → SiCl2OC(CH3)(CHC(CH3)(O))* + Cl*", "face": "NiSi₂(111)", "about": "Part of a network of reactions for the thermal atomic layer deposition of NiSi2 on itself. The slab was cut from the crystal at rev-vdW-DF2's lattice (a = 5.437 Å), and is 10.9 Å thick, with its lowest 50% of atoms held and Si outermost. In rev-vdW-DF2 it had the lowest surface energy of 18 endings of 9 low-index faces that aren't polar, each in its smallest cell, at chemical potentials midway between those of the film's equilibria with its two neighbouring solids. In rev-vdW-DF2's tests of this slab with Cl, CO and an adatom, a finer k-mesh than the energies' moved an energy of adsorption by up to 0.02 eV (2.5%), a wider cell (where the site was the same) by 0.009 eV (1.1%), and more held layers by 0.01 eV (1.2%), where the percentages are of those energies' mean size.", "method": "Plane-wave PAW DFT in our DFT code. rev-vdW-DF2 made the structures and vibrations, from starts that learned potentials proposed, and r²SCAN+rVV10, optB88-vdW and RPBE are single points on those structures. optB88-vdW is close kin to rev-vdW-DF2, so their agreement shows little, and RPBE has no dispersion, so it binds large fragments too weakly. A star marks what is adsorbed. Each fragment is alone in its cell on a clean face, where a film that grows is crowded and rough. Energies are electronic, with no zero-point energy unless they say so. The slab is Ni48Si96, with its lowest 72 atoms held, in a cell of 1.54 nm² by 30 Å, with a dipole correction. Its k-mesh is 2×2 shifted for structures and 2×2 shifted for energies, which are extrapolated from a Gaussian smearing of 0.2 eV. Each energy had a search for lower electronic states. rev-vdW-DF2's also tested for a magnet, and the other methods have spin only where it found one. Wavenumbers are with the slab held still, so by the reduced mass the stretch of a bond to one of its atoms is too low, by up to about half where that atom is much the lighter. Reactants and products are each at their lowest found, and apart, from runs that aren't among those timed here. For a metal complex that any cycle doses, a whole silane, H2, O2, O3 and N2O, that is only among the forms in which it lands from the gas. Free molecules and solids were relaxed in rev-vdW-DF2 too, in cells and meshes of their own, and each method has one cutoff for them and the slab. Atoms count as bonded within 1.22 times the sum of their covalent radii plus 0.1 Å, and hollows of different stacking aren't told apart.", "search": "The learned potential PET-MAD began 18 scans and 40 guesses with the bonds half made, and refined the lowest, which it also tried at 24 other places. Another learned potential climbed from 32 copies of the lowest tops. DFT tried 2 of the lowest paths, and a lower one may exist. Moves between sites and conformers are taken to be faster than the step. One calculator jumped between all these structures, which is the likely cause of any warning on its trajectory's energy.", "known_errors": ["Against 15 barriers of small molecules on Ru, Rh, Ir and NiAl, derived from measurements (three are those of functionals that match molecular beams, one of them RPBE), the mean absolute error was 0.41 eV (46% of the mean size) in rev-vdW-DF2, 0.50 (55%) in r²SCAN+rVV10, 0.35 (39%) in optB88-vdW and 0.16 (18%) in RPBE. On average rev-vdW-DF2 put the 7 from the gas 0.56 eV (77%) too low, the 5 splittings on the surface 0.29 eV (31%) too low and the 3 recombinations 0.28 eV (22%) too high. In rev-vdW-DF2, 29 differences between them of over 0.2 eV (0.87 on average) were 58% off, and 86% had the right sign. So rev-vdW-DF2 missed our pass mark (0.2 eV and 25%, with differences under 50% off and 85% right in sign). RPBE met it. Trends between faces are barely tested. No measured case had a halogen, a precursor or a large ligand, or was on Mo or a silicide.", "A random 162 steps were searched again on PET-MAD alone, about three times as hard and from another seed. In rev-vdW-DF2 its top was over 0.1 eV lower (about 14% of a typical barrier) in 24, and that much higher in 11. Only 10 of the lower ones were converged saddles that lead to the products, and those were at most 0.5 eV lower.", "As a test of the program alone, VASP made r²SCAN+rVV10 single points on the same structures for 1099 steps of smaller fragments without spin. Its barriers differed from our DFT code's by a mean 0.004 eV (0.6% of their mean size), and by at most 0.03."], "outcome": "The top is a saddle that was converged on DFT's forces, with a negative curvature along its mode. DFT relaxations from its two sides gave the structures before and after it. Those could stop at 0.05 eV/Å, so either may be a shelf and no true minimum.", "top_above_the_reactants_eV": {"rev-vdW-DF2": 0.92, "r²SCAN+rVV10": 1.09, "optB88-vdW": 0.95, "RPBE": 1.22, "range": "0.30 eV, 29% of their mean size (0.17 eV without RPBE)"}, "top_above_the_free_molecule_eV": {"rev-vdW-DF2": -0.72, "r²SCAN+rVV10": -0.77, "optB88-vdW": -0.88, "RPBE": 1.18, "range": "2.06 eV, 232% of their mean size (0.16 eV without RPBE)", "signs": "differ, but only by RPBE's"}, "reaction_energy_eV": {"rev-vdW-DF2": -0.99, "r²SCAN+rVV10": -1.09, "optB88-vdW": -1.0, "RPBE": -0.92, "range": "0.17 eV, 17% of their mean size (0.10 eV without RPBE)", "signs": "agree"}, "rates": {"about": "By transition-state theory, at kT/h over the highest in free energy of the top and the two sides, with no tunnelling, diffusion or count of equivalent paths. Where two fragments meet, a constant is per site, and is to be multiplied by both coverages. The adsorbate's atoms vibrate harmonically on a rigid slab, with imaginary modes and those under 50 cm⁻¹ raised to that, which understates the entropy of what is loosely bound.", "°C": [200, 300, 400], "forward": {"rev-vdW-DF2_zero_point_change_to_the_top_eV": -0.05, "rev-vdW-DF2_prefactor_over_the_top_at_300_°C_per_s": "2.7e+12", "log10_rate_constant_per_s": {"rev-vdW-DF2": [3.1, 4.8, 5.9], "r²SCAN+rVV10": [1.3, 3.2, 4.6], "optB88-vdW": [2.8, 4.5, 5.7], "RPBE": [-0.1, 2.1, 3.7], "range": [3.2, 2.7, 2.2], "range_without_RPBE": [1.8, 1.6, 1.3]}}, "backward": {"rev-vdW-DF2_zero_point_change_to_the_top_eV": -0.03, "rev-vdW-DF2_prefactor_over_the_top_at_300_°C_per_s": "3.1e+12", "log10_rate_constant_per_s": {"rev-vdW-DF2": [-7.5, -4.0, -1.5], "r²SCAN+rVV10": [-10.4, -6.4, -3.6], "optB88-vdW": [-8.0, -4.4, -1.8], "RPBE": [-10.0, -6.0, -3.3], "range": [2.9, 2.4, 2.1], "range_without_RPBE": [2.9, 2.4, 2.1]}}, "from_the_gas": {"about": "Of an ideal gas that is trapped at every collision, and then either leaves or takes this step, on 15 sites a nm².", "collisions_per_site_and_s_at_10_Pa": [5300.0, 4800.0, 4400.0], "log10_chance_per_collision": {"rev-vdW-DF2": [-0.1, -0.6, -1.4], "r²SCAN+rVV10": [0.0, -0.4, -1.1], "optB88-vdW": [0.0, -0.1, -0.4], "RPBE": [-19.5, -17.2, -15.6], "range": [19.5, 17.1, 15.2], "range_without_RPBE": [0.1, 0.5, 1.0]}}}, "in_rev-vdW-DF2": {"apart": {"SiCl3OC(CH3)(CHC(CH3)(O))*": "O to 1 Si; C to 1 Si", "SiCl2OC(CH3)(CHC(CH3)(O))*": "O to 1 Si; C to 1 Si; Si to 1 Si", "Cl*": "Cl to 1 Si"}, "along_the_path": {"before": {"eV_against_the_top_on_the_structures_mesh": -0.93, "parting_Si15–Cl18_Å": 2.04, "bonded": "O to 1 Si; C to 1 Si"}, "top": {"eV_against_the_top_on_the_structures_mesh": 0.0, "parting_Si15–Cl18_Å": 2.32, "bonded": "O to 1 Si; C to 1 Si; Si to 1 Si"}, "after": {"eV_against_the_top_on_the_structures_mesh": -1.49, "parting_Si15–Cl18_Å": 4.43, "bonded": "O to 1 Si; C to 1 Si; Si to 1 Si; Cl to 1 Si"}}, "at_the_top": {"bonds_to_the_slab_Å": {"O6–Si(s)": [1.71], "C9–Si(s)": [2.04], "Si15–Si(s)": [2.56]}, "own_bonds_Å": {"C1–C5": 1.48, "C5–O6": 1.39, "C5–C7": 1.36, "C7–C9": 1.48, "C9–C10": 1.52, "C9–O14": 1.41, "O14–Si15": 1.67, "Si15–Cl16": 2.14, "Si15–Cl17": 2.12, "Si15–Cl18": 2.32}, "bader_charge_e": -1.6, "bader_charges_e": {"C1": 0.03, "C5": 0.48, "O6": -1.33, "C7": -0.07, "C9": 0.08, "C10": 0.02, "O14": -1.34, "Si15": 2.41, "Cl16": -0.72, "Cl17": -0.72, "Cl18": -0.65}, "work_function_eV": {"clean": 4.74, "with_it": 5.25}, "largest_move_of_a_slab_atom_Å": 0.15, "wavenumbers_cm-1": "114i 34 55 65 81 98 107 113 128 147 159 188 192 215 230 236 246 261 308 329 359 419 431 440 461 512 568 625 637 826 848 907 950 990 1003 1016 1079 1142 1198 1314 1353 1358 1404 1405 1420 1434 1581 2881 2945 2966 2975 3014 3028 3065", "structure_Å": "C1 0.00 0.00 3.08; H2 0.82 -0.33 2.42; H3 0.28 0.95 3.56; H4 -0.11 -0.78 3.85; C5 -1.27 0.11 2.33; O6 -1.73 -1.09 1.81; C7 -2.03 1.22 2.10; H8 -3.05 1.02 1.73; C9 -1.68 2.66 2.03; C10 -2.65 3.57 2.77; H11 -2.46 3.49 3.86; H12 -3.68 3.26 2.57; H13 -2.53 4.62 2.48; O14 -0.32 2.91 2.27; Si15 0.63 4.26 2.57; Cl16 2.62 3.56 2.89; Cl17 0.26 4.49 4.65; Cl18 -0.39 6.32 2.32; Si(s) -1.89 -1.16 0.11; Si(s) -1.91 2.73 0.01; Si(s) 1.33 4.59 0.13"}}, "notes": ["SiCl3OC(CH3)(CHC(CH3)(O))* is taken as it lands from the gas, with no full bond from its Si to the slab. A form with one may be much lower, and may be the one in which it lands on another face.", "Whatever has over nine atoms other than H is in a wider cell than the rest. Each energy is taken against its own cell's clean slab."], "run_times": ["a search for a fragment's poses with the learned potential PET-MAD (162 atoms): 1,711 s on 16 vCPUs (AMD EPYC).", "a search for a step's saddles with the learned potential PET-MAD (162 atoms): 4,973 s on 16 vCPUs (Intel Xeon).", "rev-vdW-DF2 search for a saddle and its ends in our DFT code, with the learned potential PET-MAD choosing the steps (162 atoms): 855 s on 16 vCPUs (AMD EPYC).", "rev-vdW-DF2 relaxation of a slab in our DFT code (144 atoms): 56 s on 16 vCPUs (AMD EPYC).", "rev-vdW-DF2 single point on a slab in our DFT code, with a search for lower electronic states, 3 runs (144 to 162 atoms): 43 to 505 s each on 16 vCPUs (AMD EPYC).", "r²SCAN+rVV10 single point on a slab in our DFT code, with a search for lower electronic states, 2 runs (144 to 162 atoms): 229 to 355 s each on 16 vCPUs (AMD EPYC).", "optB88-vdW single point on a slab in our DFT code, with a search for lower electronic states, 2 runs (144 to 162 atoms): 49 to 160 s each on 16 vCPUs (AMD EPYC, Intel Xeon).", "RPBE single point on a slab in our DFT code, with a search for lower electronic states, 2 runs (144 to 162 atoms): 35 to 100 s each on 16 vCPUs (AMD EPYC).", "searches for saddles and their ends with a learned potential, and not DFT (162 atoms): 12 s on one shared H100.", "rev-vdW-DF2 force constants of an adsorbate by finite differences in our DFT code, 3 runs (162 atoms): 1,444 to 3,621 s each on 16 vCPUs (AMD EPYC, Intel Xeon)."]}